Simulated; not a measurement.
{"formula": "ZnTeO3", "space_group": "P2_1/c", "property": "effective masses", "method": {"name": "r²SCAN without spin–orbit coupling or phonons, as the bare bands' conductivity masses, averaged over each edge's carriers at 300 K", "program": "The DFT code and BoltzTraP2 26.3.1", "known_error": "In our tests against HSE06 with spin–orbit coupling, r²SCAN's mean masses were 8% off for the electrons of 12 semiconductors and 13% off for the holes of nine, which were mostly too light."}, "notes": ["A carrier's mass is the harmonic mean over directions.", "The distance to the next band is the least at one k-point, among the states within 0.1 eV of the edge.", "Spin–orbit coupling on its heavy atoms can change the masses markedly.", "The remaining notes are on the crystal's structure and ground state.", "The gap in r²SCAN is typically 20 to 30% too narrow, by our tests."], "structure": {"cell": {"a": 5.342, "b": 9.188, "c": 7.646, "beta": 129.01}, "sites": [["Zn", "4e", 0.1686, 0.0413, 0.3978], ["Te", "4e", 0.3396, 0.7041, 0.6012], ["O", "4e", 0.077, 0.1415, 0.1348], ["O", "4e", 0.2042, 0.6088, 0.1178], ["O", "4e", 0.3821, 0.6335, 0.8595]], "relaxed_in": "r²SCAN", "starting_structure": "a calculated one from the Open Quantum Materials Database"}, "values": {"electron_mass_mₑ": 0.71, "electron_masses_by_direction_mₑ": {"at 19° from a": 0.53, "at 19° from the normal to the ab plane": 0.7, "along b": 1.1}, "electron_density_of_states_mass_mₑ": 0.72, "effective_density_of_conduction_states_at_300_K_per_cm3": 1.5e+19, "conduction_bottom_at": "Γ", "distance_to_the_next_conduction_band_eV": 0.47, "hole_mass_mₑ": 2.1, "hole_masses_by_direction_mₑ": {"at 10° from a": 1.1, "at 10° from the normal to the ab plane": 2.3, "along b": 18}, "hole_density_of_states_mass_mₑ": 3.8, "effective_density_of_valence_states_at_300_K_per_cm3": 1.9e+20, "valence_top_at": "Γ", "distance_to_the_next_valence_band_eV": 0.0}, "ground_state": {"method": "r²SCAN", "program": "dft", "energy_above_hull_meV_per_atom": 33, "magnetic_order": "none"}, "notes_on_the_results": {"notes": ["The remaining notes are on the crystal's structure and ground state.", "Another structure of this formula, a measured one (COD 1528556) in space group Pbca, lies 33 meV per atom below the crystal."]}, "run_times": {"this_property": ["r²SCAN single point with band energies, 5 runs (20 atoms, 36 k-points): from 7 s (bands at 58 k-points) to 19 s (bands at 320 k-points) on 16 vCPUs (AMD EPYC), summing to 62 s.", "BoltzTraP2, band interpolation and Boltzmann transport (20 atoms, 6 bands, 564 irreducible k-points): 7 s on 4 vCPUs (AMD EPYC).", "Together these used 17 vCPU-minutes."]}}